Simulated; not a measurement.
{"formula": "Ta", "space_group": "Im-3m", "property": "orbital make-up of the electronic states", "method": {"name": "r²SCAN, with Löwdin's projections of the states", "program": "our DFT code", "known_error": "In our tests on 61 crystals, our DFT code and VASP agreed within 0.05 eV on a centre and 1 point on a share nine times in ten, but another choice of orbitals often changes a share by 10 to 60% of itself, and typically moves a centre by 0.1 eV, or by 0.3 for an early metal's d and 0.7 for a metal's p."}, "notes": ["Our DFT code projects the states on free atoms' orbitals, made orthogonal by Löwdin's method, and our own script averages over energy, so counts and shares are approximate.", "A shell's centre is the mean energy of the middle 80% of its filled states, over all its element's atoms, and its marks are the means around their 10% and 90% points. Its count includes its share of the bonds, so a formally empty shell has one too.", "Energies are from the Fermi level, and states are counted down to −17 eV. A shell may have gaps between its marks, so its centre is a mean and needn't be a level. Weight in a distant band can pull a mark far out, and the centre too.", "Densities of states are of both spins, and are converged to about 5%, except beside narrow peaks and in dips. Those at the Fermi level are averaged over about 0.1 eV, so beside a steep edge they take in its tail.", "The rest of the states lies in shells that aren't named, such as most elements' outer s, or in no orbital, as between the atoms. Most metals' empty p shells aren't projected on, so their neighbours' counts and shares take in part of that weight.", "These states are calculated without spin–orbit coupling, which would split Ta 5d.", "The remaining notes are on the crystal's structure and ground state.", "A real form can lie above another if it is made at high pressure or temperature. DFT can also misrank two forms, as r²SCAN puts rutile above anatase, and hcp Co above bcc."], "caution": "The crystal's structure or ground state is in some doubt; see the notes after the results.", "structure": {"cell": {"a": 3.305}, "sites": [["Ta", "2a", 0, 0, 0]], "relaxed_in": "r²SCAN", "starting_structure": "a measured one from the Crystallography Open Database"}, "values": {"filled_shells": {"Ta 5d": {"electrons_per_atom": 4.0, "centre_eV": -1.7, "lower_mark_eV": -3.8, "upper_mark_eV": -0.3}}, "states_at_the_fermi_level_per_eV_per_atom": 1.23, "mean_states_per_eV_per_atom_in_ranges_from_the_fermi_level": {"−1.5 to 0 eV": 1.58, "−0.3 to 0 eV": 1.62, "0 to 0.3 eV": 1.07, "0 to 1.5 eV": 0.6}, "shares_at_the_fermi_level_percent": {"Ta 5d": 85, "the rest": 15}, "states_at_the_fermi_level_per_eV_per_atom_of_its_element": {"Ta 5d": 1.04}}, "ground_state": {"method": "r²SCAN", "program": "our DFT code", "energy_above_hull_meV_per_atom": 9, "magnetic_order": "none"}, "notes_on_the_results": {"notes": ["Within 1.5 eV of the Fermi level the density of states, per eV and atom and averaged over about 0.1 eV, is highest (2.24) at −1.45 eV. It stays above half of that from −1.63 to +0.08 eV. Within 1.5 eV of the Fermi level it is lowest (0.24) at +1.45 eV.", "The remaining notes are on the crystal's structure and ground state.", "The crystal lies 9 meV per atom above another structure of this formula, a measured one (COD 2105715) in space group P-42_1m."]}, "run_times": {"this_property": ["Our DFT code, r²SCAN single point with density of states (1 atom, 15×15×15 k-mesh, 28×28×28 k-mesh for the density of states): 6 s on 4 vCPUs (AMD EPYC)."]}}